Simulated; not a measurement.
{"formula": "TiTa3Cr8", "space_group": "P3m1", "property": "optical response and colour of a metal", "method": {"name": "r²SCAN", "program": "dft", "known_error": "In our tests on 21 metals, its reflectance near 633 nm missed the measured one by 4 percentage points in the median, but by 19 to 28 in copper, TiN and AuAl₂, and in an earlier test by 38 in VN."}, "notes": ["The spectrum is that of independent particles, without local fields or spin–orbit coupling. The free electrons' damping isn't calculated, but taken as 0.1 eV. The transitions between bands are smeared by 0.1 eV, and their lifetimes, which would smooth peaks and dips, are left out.", "A reflectance is a flat surface's at normal incidence, and the colour is that of its mirror reflection in daylight. They and ε are means over polarisations. The film is free-standing and has that mean ε, and the sunlight is AM1.5G. The sphere is far smaller than the wavelength, and a value for a range is a mean over photon energy.", "The lowest plasmon is taken as the first energy at which ε₁ rises through zero with an ε₂ under 2, or under 5 if that zero is sharp. The strongest peak of energy loss can lie far higher. Over 8 eV ε₁ often grazes zero, so the plasmon can be many eV wide, and another zero could have counted. Its energy hasn't been tested against measurement.", "The remaining notes are on the crystal's structure and ground state.", "r²SCAN puts the magnetic metals Cr, Fe and Co too low in energy beside many of their compounds, so one that has been made can seem unstable, most of all where that element is among its competing phases."], "caution": "The crystal's structure or ground state is in some doubt; see the notes after the results.", "structure": {"cell": {"a": 4.855, "c": 7.976}, "sites": [["Ti", "1a", 0, 0, 0], ["Ta", "1a", 0, 0, 0.3776], ["Ta", "1b", "1/3", "2/3", 0.4995], ["Ta", "1b", "1/3", "2/3", 0.8803], ["Cr", "1c", "2/3", "1/3", 0.4392], ["Cr", "1c", "2/3", "1/3", 0.939], ["Cr", "3d", 0.4972, 0.5028, 0.1884], ["Cr", "3d", 0.8366, 0.1634, 0.6901]], "relaxed_in": "r²SCAN", "starting_structure": "a calculated one from the Alexandria database"}, "values": {"unscreened_plasma_energy_of_free_electrons_eV": 3.03, "polarisation_of_plasmon_and_onset": "none, as they are those of the mean ε", "lowest_plasmon_eV": 10.18, "interband_onset_eV": null, "reflectance_percent": {"450 nm": 64, "550 nm": 62, "633 nm": 61, "650 nm": 61}, "permittivity_at_633_nm": {"ε1": 8.9, "ε2": 39}, "interband_ε2": {"0.5 eV": 59, "0.75 eV": 60, "1 eV": 40, "1.25 eV": 35, "1.5 eV": 39, "2 eV": 38, "3 eV": 24, "5 eV": 13}, "colour_CIELAB": {"L*": 83, "a*": -1, "b*": -2, "C*": 2}, "sunlight_absorbed_by_an_opaque_piece_percent": 38, "daylight_through_a_10_nm_film_percent": 10, "width_of_hyperbolic_range_eV": 0.0, "absorption_of_a_small_sphere_in_water_um2_per_um3": {"400 to 700 nm": 7.8, "700 to 1350 nm": 2.9}, "mean_interband_ε2_from_800_to_2500_nm": 46}, "ground_state": {"method": "r²SCAN", "program": "dft", "energy_above_hull_meV_per_atom": 71, "magnetic_order": "none"}, "notes_on_the_results": {"notes": ["The mean ε₁ first rises through zero at 0.39 eV, but with an ε₂ of 68 that is too damped to count as a plasmon. The lowest zero that is sharp, or has little loss, is the plasmon at 10.18 eV.", "The mean ε₂ of the transitions between bands is already over 1 at 0.3 eV, the lowest energy that is looked at, so no onset is given. A clear window, in which it stays under 1 just above the plasmon, is looked for only where the plasmon lies under 5 eV.", "The absorption of a small sphere of it in water has no strong, clear peak between 0.5 and 5 eV, but rises to 37 μm² per μm³ by 5 eV. The sphere's plasmon needs ε₁ near −3.5 and a small ε₂.", "From 0.32 eV to 0.52 eV, ε₁ is negative for one polarisation and positive for another, and that is the widest of several such stretches. But to count as hyperbolic it has to be larger in size than ε₂ in both, and no such range is 0.05 eV wide. Within that stretch it comes nearest at 0.45 eV, where ε is 33 + 76i across c and −19 + 44i along c.", "The remaining notes are on the crystal's structure and ground state.", "Another structure of this formula, one built by analogy with a form of TiTa₃Fe₈, in space group R3m, lies 16 meV per atom below the crystal."]}, "run_times": {"this_property": ["r²SCAN single point with independent-particle optics (12 atoms, 450 k-points, 195 bands, k·p interpolation between the k-points): 3.8 min on 4 vCPUs (Intel Xeon)."]}}